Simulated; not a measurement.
{"formula": "Ba2CrSnO6", "space_group": "I4/mmm", "property": "infrared spectrum", "method": {"name": "r²SCAN+U (U = 1 eV on Cr), from the harmonic vibrations at Γ and the Born charges, with those charges from Berry phases, and with the electronic permittivity in PBEsol+U (U = 2.8 eV on Cr)", "program": "dft", "known_error": "In our tests of r²SCAN on 200 measured infrared and Raman lines of 41 crystals, half of the frequencies were within 1.6% and nine in ten within 7%, soft ones worst, but no intensity was compared with a measurement; none of those tests was on a magnet."}, "notes": ["By symmetry, the optical modes are 2A1g + 2B1g + B2g + 3Eg, seen in Raman spectra alone; 4A2u + 5Eu, seen in infrared spectra alone; and A2g + B1u, seen in neither.", "Only a few kinds of bond are examined in naming a mode's motion, so it may also stretch others.", "The magnetic order has less symmetry than the atoms, and the modes are averaged over its domains, so any splitting that it causes is left out.", "The lines are at their harmonic, transverse frequencies. Stability away from Γ wasn't calculated. Intensities are areas, averaged over directions and for a mole of the formula as it's written. A relative one has the largest as 100, and is null where symmetry forbids the line. Brackets give the direction of the field that is absorbed. Only the main shares of the kinetic energy are given.", "The values leave out spin–orbit coupling.", "The remaining notes are on the crystal's structure and ground state.", "r²SCAN+U can choose the wrong magnetic order, or give one to a crystal that really has none.", "With a U, an order of the d orbitals can distort a crystal far more than it really does."], "values": {"infrared_active_lines": 9, "strongest_line_cm-1": 227, "its_intensity_km_per_mol": 5954, "total_intensity_km_per_mol": 13083, "highest_polar_longitudinal_frequency_cm-1": 657, "lines": [{"frequency_cm-1": 130, "symmetry": "B1g", "relative_intensity": null, "raman_active": true, "kinetic_energy": "Ba 100%"}, {"frequency_cm-1": 132, "symmetry": "Eg", "relative_intensity": null, "raman_active": true, "kinetic_energy": "Ba 99%"}, {"frequency_cm-1": 151, "symmetry": "Eg", "relative_intensity": null, "raman_active": true, "kinetic_energy": "O 99%"}, {"frequency_cm-1": 154, "symmetry": "Eu (⊥ c)", "relative_intensity": 3, "raman_active": false, "kinetic_energy": "Ba 48%, Sn 31%"}, {"frequency_cm-1": 158, "symmetry": "A2u (∥ c)", "relative_intensity": 3, "raman_active": false, "kinetic_energy": "Ba 49%, Sn 27%, O 16%"}, {"frequency_cm-1": 159, "symmetry": "A2g", "relative_intensity": null, "raman_active": false, "kinetic_energy": "O 100%"}, {"frequency_cm-1": 227, "symmetry": "Eu (⊥ c)", "relative_intensity": 100, "raman_active": false, "kinetic_energy": "O 72%, Sn 26%"}, {"frequency_cm-1": 271, "symmetry": "Eu (⊥ c)", "relative_intensity": 2, "raman_active": false, "kinetic_energy": "O 96%"}, {"frequency_cm-1": 273, "symmetry": "B1u", "relative_intensity": null, "raman_active": false, "kinetic_energy": "O 100%"}, {"frequency_cm-1": 278, "symmetry": "A2u (∥ c)", "relative_intensity": 17, "raman_active": false, "kinetic_energy": "O 56%, Sn 41%"}, {"frequency_cm-1": 337, "symmetry": "A2u (∥ c)", "relative_intensity": 16, "raman_active": false, "kinetic_energy": "Cr 80%, O 15%", "motion": "stretches Cr–O"}, {"frequency_cm-1": 345, "symmetry": "Eu (⊥ c)", "relative_intensity": 17, "raman_active": false, "kinetic_energy": "Cr 78%, Sn 18%"}, {"frequency_cm-1": 362, "symmetry": "Eg", "relative_intensity": null, "raman_active": true, "kinetic_energy": "O 100%"}, {"frequency_cm-1": 397, "symmetry": "B2g", "relative_intensity": null, "raman_active": true, "kinetic_energy": "O 100%", "motion": "stretches Sn–O and Cr–O"}, {"frequency_cm-1": 413, "symmetry": "B1g", "relative_intensity": null, "raman_active": true, "kinetic_energy": "O 100%"}, {"frequency_cm-1": 483, "symmetry": "A1g", "relative_intensity": null, "raman_active": true, "kinetic_energy": "O 100%", "motion": "stretches Sn–O and Cr–O"}, {"frequency_cm-1": 520, "symmetry": "Eu (⊥ c)", "relative_intensity": 44, "raman_active": false, "kinetic_energy": "O 99%", "motion": "stretches Sn–O and Cr–O"}, {"frequency_cm-1": 538, "symmetry": "A2u (∥ c)", "relative_intensity": 19, "raman_active": false, "kinetic_energy": "O 95%", "motion": "stretches Sn–O and Cr–O"}, {"frequency_cm-1": 738, "symmetry": "A1g", "relative_intensity": null, "raman_active": true, "kinetic_energy": "O 100%", "motion": "stretches Sn–O and Cr–O"}]}, "structure": {"cell": {"a": 5.667, "c": 8.144}, "sites": [["Ba", "4d", 0, 0.5, 0.25], ["Cr", "2a", 0, 0, 0], ["Sn", "2b", 0, 0, 0.5], ["O", "4e", 0, 0, 0.2486], ["O", "8h", 0.2392, 0.2392, 0]], "relaxed_in": "r²SCAN+U (U = 1 eV on Cr)", "starting_structure": "a calculated one from the Alexandria database"}, "ground_state": {"method": "r²SCAN+U", "program": "dft", "energy_above_hull_meV_per_atom": 78, "magnetic_order": "antiferromagnetic"}, "notes_on_the_results": {"notes": ["HSE06 gave no electronic permittivity. The hybrid's run starts from a semilocal one with whole bands filled, and that did not reach self-consistency, as can happen where it has no gap. So PBEsol stood in for HSE06, with a U of 2.8 eV on Cr. In our tests PBEsol+U's value was 8 to 34% above HSE06's in seven magnets, and 81% in one with a narrow gap, so it doesn't compare well with another crystal's in HSE06.", "The Born charges, as means over directions and each element's atoms, are 2.77 for Ba, 5.49 for Cr, 5.71 for Sn and −2.79 for O. A line's dipole needn't follow from the mean Born charges, since their principal values run from −4.79 to −1.76 for O. A flat surface's strongest phonon polariton, at which the permittivity is −1, lies at 632 cm⁻¹, and most of its motion is that of lines of higher frequency than the one at 227 cm⁻¹.", "The remaining notes are on the crystal's structure and ground state.", "The crystal's structure is within 0.1 Å of space group Fm-3m.", "The crystal's relaxation began in space group Fm-3m with 10 atoms in the primitive cell, and didn't keep that symmetry.", "In our tests on oxides of tetravalent or pentavalent Cr, so narrow a gap in r²SCAN with a U was typically a quarter of HSE06's. So it may be several times too narrow, though the only one that we could set against measurement was too wide."]}, "run_times": {"this_property": ["r²SCAN+U finite-difference Γ-point phonons with their ground state (40 atoms, 84 k-points, spin-polarised): 2.3 h on 16 vCPUs (Intel Xeon).", "r²SCAN+U single point with Berry-phase polarisation, 61 runs (40 atoms, 112 k-points, spin-polarised): 2.1 to 8.3 min each on 16 vCPUs (Intel Xeon), summing to 5.1 h.", "HSE06 single point (40 atoms, 16 k-points, spin-polarised): 2.0 h on 16 vCPUs (Intel Xeon).", "HSE06 DFPT permittivity and Born charges with their ground state, with its SCF unconverged, 2 runs (40 atoms, 16 k-points, spin-polarised): 8.0 to 15 min each on 32 vCPUs (Intel Xeon).", "PBEsol+U single point, 6 runs (40 atoms, spin-polarised): from 18 s to 58 s (both of those: 16 k-points) on 16 vCPUs, summing to 3.2 min.", "PBEsol+U search for the lowest filling of the orbitals (40 atoms, 6 k-points, spin-polarised, light settings): 9.3 min on 4 vCPUs (Intel Xeon).", "PBEsol+U single point with band energies, 2 runs (40 atoms, 84 k-points, spin-polarised): 67 s (bands at 169 k-points) and 78 s (bands at 63 k-points) on 16 vCPUs.", "PBEsol+U DFPT permittivity and Born charges with their ground state (40 atoms, 84 k-points, 128-point k-mesh for the field's response in a reduced basis, spin-polarised): 10 min on 32 vCPUs (AMD EPYC).", "Together these used 170 vCPU-hours."]}}